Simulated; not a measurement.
{"material": "GdB₆ on H-terminated diamond(110)", "family": "contacts to diamond", "design": {"semiconductor": "diamond", "face": "(110)", "contact": "GdB6", "termination": "H"}, "name": "GdB₆ on H-terminated diamond(110)", "semiconductor": "diamond", "semiconductor_face": "(110)", "contact": "GdB6", "contact_structure": "relaxed from COD 1009053", "contact_space_group": "Pm-3m", "spin": "none, so any magnetic order is left out", "terminating_element": "H", "segregated_element": null, "method": "Periodic cells of alternating semiconductor and contact, each with two interfaces and its own orientation of the contact, which takes the strain. The learned potential PET-MAD chose each cell's endings and arrangement. Our DFT code then relaxed all but the semiconductor's middle in r²SCAN (PAW, 480 eV). A barrier joins r²SCAN's Fermi level to the bulk's HSE06 band edges through the electrostatic potential in that middle, with spin–orbit coupling in the valence edge. It and the interface energy are means of the cell's two interfaces. The interface energy is against the bulk semiconductor and the strained contact, whose strain energy is the learned potential's, at the chemical potentials given, which are in the middle of any range that is left free, and against the pure element for any added atoms. That with no reservoir has each cell at the potentials that favour it least, of those that the two crystals allow. A relaxation has settled once its forces are under 0.12 eV/Å and the next step promises under 0.03 eV, or once they are under 0.35 eV/Å and two steps have gained under 0.03 eV.", "check_against_measurements": {"summary": "This method failed its comparison with measurements on such contacts. Against published hole barriers of 38 contacts on bare or terminated diamond, it was 0.62 eV off (root mean square), and 0.31 eV too high on average. The difference between two contacts or terminations was 0.66 eV off, which ties with the 0.67 eV of predicting none. Compounds and interface energies are unchecked. That comparison came before terminated faces were made to keep their order, and a rerun of most of those cases was no better. The calculated gap is 5.30 eV, against a measured 5.47 (as quoted by Baumann and Nemanich, Journal of Applied Physics 83, 2072, 1998). So these values are this method's, and aren't known to be a real contact's.", "properties": {}}, "known_limit": "Where our DFT code holds a lanthanide's 4f shell in the core, it uses pslibrary's PAW files with an added f projector. That projector was set by agreement with VASP, so a repeat in VASP isn't wholly independent.", "notes": ["the 4f electrons of Gd are held in the core, as for a trivalent atom", "every interface is clean and at 0 K; the search lets the outer 3 to 4 Å of each crystal mix, which for a reactive metal can take up most or all of the contact, as that may be only 11 Å thick", "the search is short and can miss the lowest arrangement, and the barriers have no image lowering or band bending", "the k-mesh is shifted to leave out the zone's centre, so states at a band's very edge aren't sampled; a negative barrier means that the Fermi level lies in the band, and its size is rough", "VASP supplied the band edges' small steps from the k-mesh to the true extrema, and the spin–orbit shift", "the learned potential was given Y in place of Gd", "each face has one terminating atom for each of its outer atoms, and the search favoured arrangements that keep that layer on it under the contact"], "electron_barrier_eV": 4.28, "hole_barrier_eV": 1.02, "hse06_band_gap_eV": 5.3, "interface_energy_J_per_m2": 0.73, "interface_energy_with_no_reservoir_J_per_m2": 1.29, "values_are": "means over the cells", "cells_without_a_result": 0, "barrier_standard_error_eV": 0.36, "barrier_standard_error_is": "from these cells' scatter", "chemical_potentials_against_the_elements_eV": {"C": 0.0, "Gd": -1.75, "B": -0.29}, "cells": [{"contact_face": "(100)", "contact_strains_percent": [6.5, 0.4], "area_angstrom2": 53.8, "formula": "C192H24B54Gd12", "electron_barrier_eV": 3.92, "hole_barrier_eV": 1.38, "interface_energy_J_per_m2": 0.72, "k_mesh": [6, 2, 1], "largest_force_eV_per_angstrom": 0.252, "relaxation_settled": true, "thickest_mixed_layer_angstrom": 0.0, "contact_atoms": 66, "contact_atoms_over_3.6_angstrom_from_the_semiconductors": 66, "structure_from_the_learned_potential": {"lattice_angstrom": [[2.518, 3.561, 0.0], [-10.071, 7.121, 0.0], [5.421, -2.962, 37.283]], "species": ["B", "B", "B", "B", "B", "B", "B", "B", "B", "B", "B", "B", "B", "B", "B", "B", "B", "B", "Gd", "Gd", "Gd", "H", "H", "H", "H", "H", "H", "H", "H", "H", "H", "H", "H", "C", "C", "C", "C", "C", "C", "C", "C", "C", "C", "C", "C", "C", "C", "C", "C", "C", "C", "C", "C", "C", "C", "C", "C", "C", "C", "C", "C", "C", "C", "C", "C", "C", "C", "C", "C", "C", "C", "C", "C", "C", "C", "C", "C", "C", "C", "C", "C", "C", "C", "C", "C", "C", "C", "C", "C", "C", "C", "C", "C", "C", "C", "C", "C", "C", "C", "C", "C", "C", "C", "C", "C", "C", "C", "C", "C", "C", "C", "C", "C", "C", "C", "C", "C", "C", "C", "C", "C", "C", "C", "C", "C", "C", "C", "C", "C", "C", "C", "C", "C", "C", "C", "C", "C", "C", "C", "C", "C", "C", "C", "C", "C", "C", "C", "C", "C", "C", "C", "C", "C", "C", "C", "C", "C", "C", "C", "C", "C", "C", "C", "C", "C", "C", "C", "C", "C", "C", "C", "C", "C", "C", "C", "C", "C", "C", "C", "C", "C", "C", "C", "C", "C", "C", "C", "C", "C", "C", "C", "C", "C", "C", "C", "C", "C", "C", "C", "C", "C", "C", "C", "C", "C", "C", "C", "C", "C", "C", "C", "C", "C", "C", "C", "C", "C", "C", "C", "C", "C", "C", "C", "C", "C", "H", "H", "H", "H", "H", "H", "H", "H", "H", "H", "H", "H", "Gd", "Gd", "Gd", "B", "B", "B", "B", "B", "B", "B", "B", "B", "B", "B", "B", "B", "B", "B", "B", "B", "B", "Gd", "Gd", "Gd", "B", "B", "B", "B", "B", "B", "B", "B", "B", "B", "B", "B", "B", "B", "B", "B", "B", "B", "Gd", "Gd", "Gd"], "cartesian_positions_angstrom": [[-1.83, 2.277, -15.803], [-8.543, 7.025, -15.794], [-5.194, 4.65, -15.799], [-1.088, 3.333, -14.594], [-4.451, 5.702, -14.588], [-7.8, 8.081, -14.583], [-0.072, 4.768, -14.584], [-3.435, 7.136, -14.581], [-6.786, 9.516, -14.572], [-4.192, 3.934, -14.556], [-0.83, 1.566, -14.555], [-2.837, 2.982, -14.56], [-9.549, 7.732, -14.55], [-7.546, 6.312, -14.544], [-6.197, 5.352, -14.548], [-5.193, 4.627, -13.248], [-1.836, 2.268, -13.252], [-8.549, 7.018, -13.242], [-2.275, 5.227, -13.076], [1.083, 2.861, -13.065], [-5.627, 7.6, -13.055], [-0.001, 3.25, -10.332], [-1.252, 4.76, -10.332], [-5.032, 6.814, -10.336], [-7.543, 10.372, -10.337], [-1.265, 1.214, -10.322], [-7.566, 6.816, -10.325], [-2.513, 6.812, -10.325], [-6.297, 8.322, -10.335], [-3.778, 4.76, -10.333], [-8.804, 8.318, -10.317], [-2.508, 3.239, -10.32], [-6.286, 4.765, -10.326], [0.006, 2.645, -9.406], [-7.551, 9.777, -9.413], [-5.034, 6.207, -9.411], [-1.257, 1.801, -9.401], [-1.259, 5.362, -9.405], [-6.293, 8.925, -9.407], [-2.52, 6.21, -9.404], [-7.553, 6.217, -9.41], [-3.776, 5.353, -9.409], [-2.516, 2.65, -9.402], [1.266, 1.796, -9.395], [-6.297, 5.358, -9.406], [-0.0, 3.565, -8.183], [-5.036, 7.121, -8.184], [-6.292, 8.004, -8.183], [-1.258, 4.448, -8.179], [-5.034, 3.562, -8.176], [0.002, -0.001, -8.178], [1.262, 4.444, -8.177], [-8.811, 8.0, -8.171], [-2.514, 3.562, -8.175], [-3.774, 4.443, -8.178], [-7.551, 7.121, -8.176], [-3.776, 8.003, -8.18], [-8.812, 8.9, -6.917], [-1.258, 5.341, -6.918], [-5.035, 6.229, -6.923], [0.003, 2.673, -6.921], [-2.515, 2.669, -6.918], [-3.778, 5.335, -6.919], [-6.294, 5.338, -6.924], [-7.553, 9.793, -6.916], [-2.52, 6.226, -6.92], [-6.296, 8.897, -6.922], [-1.255, 1.78, -6.923], [-7.555, 6.228, -6.918], [-5.034, 7.118, -5.664], [-6.293, 8.008, -5.664], [0.004, 3.563, -5.664], [-1.256, 4.45, -5.661], [-3.78, 4.448, -5.661], [-5.037, 3.556, -5.665], [1.262, 4.454, -5.664], [0.001, 0.001, -5.659], [-8.811, 8.01, -5.66], [-3.776, 8.009, -5.667], [-7.553, 7.121, -5.665], [-2.518, 3.563, -5.664], [-7.552, 9.79, -4.404], [-5.035, 6.229, -4.405], [1.258, 1.781, -4.405], [-6.291, 8.901, -4.406], [-6.294, 5.337, -4.407], [-3.773, 5.34, -4.406], [-1.257, 5.342, -4.405], [-2.516, 6.233, -4.405], [-2.517, 2.674, -4.407], [-7.55, 6.232, -4.407], [-0.0, 2.672, -4.407], [-1.26, 1.781, -4.404], [-7.553, 7.121, -3.147], [-6.294, 8.011, -3.147], [-2.518, 7.121, -3.147], [-3.777, 4.451, -3.147], [-5.036, 7.121, -3.147], [-3.777, 8.011, -3.147], [-2.518, 3.561, -3.147], [-1.259, 4.451, -3.147], [-7.553, 10.682, -3.147], [-8.812, 8.011, -3.147], [0.0, 3.561, -3.147], [-1.259, 0.89, -3.147], [-6.294, 8.902, -1.888], [-7.553, 6.231, -1.888], [-3.777, 5.341, -1.888], [-2.518, 6.231, -1.888], [-6.294, 5.341, -1.888], [-5.036, 6.231, -1.888], [-1.259, 5.341, -1.888], [-2.518, 2.67, -1.888], [-8.812, 8.902, -1.888], [-7.553, 9.792, -1.888], [-1.259, 1.78, -1.888], [0.0, 2.67, -1.888], [-7.553, 7.121, -0.629], [-6.294, 8.011, -0.629], [-2.518, 7.121, -0.629], [-3.777, 4.451, -0.629], [-5.036, 7.121, -0.629], [-3.777, 8.011, -0.629], [-2.518, 3.561, -0.629], [-1.259, 4.451, -0.629], [-7.553, 10.682, -0.629], [-8.812, 8.011, -0.629], [0.0, 3.561, -0.629], [1.259, 4.451, -0.629], [-6.294, 8.902, 0.629], [-7.553, 6.231, 0.629], [-3.777, 5.341, 0.629], [-2.518, 6.231, 0.629], [-6.294, 5.341, 0.629], [-5.036, 6.231, 0.629], [-1.259, 5.341, 0.629], [-2.518, 2.67, 0.629], [-8.812, 8.902, 0.629], [-7.553, 9.792, 0.629], [-1.259, 1.78, 0.629], [0.0, 2.67, 0.629], [-7.553, 7.121, 1.888], [-6.294, 8.011, 1.888], [-2.518, 7.121, 1.888], [-3.777, 4.451, 1.888], [-5.036, 7.121, 1.888], [-3.777, 8.011, 1.888], [-2.518, 3.561, 1.888], [-1.259, 4.451, 1.888], [-7.553, 10.682, 1.888], [-8.812, 8.011, 1.888], [0.0, 3.561, 1.888], [1.259, 4.451, 1.888], [-6.294, 8.902, 3.147], [-7.553, 6.231, 3.147], [-3.777, 5.341, 3.147], [-2.518, 6.231, 3.147], [-6.294, 5.341, 3.147], [-5.036, 6.231, 3.147], [-1.259, 5.341, 3.147], [-2.518, 2.67, 3.147], [-8.812, 8.902, 3.147], [-7.553, 9.792, 3.147], [-1.259, 1.78, 3.147], [0.0, 2.67, 3.147], [-0.001, 3.559, 4.405], [-5.032, 7.122, 4.405], [1.256, 4.45, 4.405], [-2.514, 3.565, 4.404], [-8.811, 8.014, 4.407], [-1.255, 4.455, 4.406], [-5.037, 3.561, 4.406], [0.0, 0.001, 4.407], [-3.776, 8.014, 4.405], [-3.777, 4.451, 4.405], [-7.554, 7.121, 4.406], [-6.293, 8.011, 4.404], [0.001, 2.671, 5.663], [-2.512, 2.672, 5.66], [-8.812, 8.9, 5.668], [-1.254, 5.344, 5.663], [-2.516, 6.231, 5.664], [-5.036, 6.229, 5.661], [-6.293, 5.339, 5.665], [-1.256, 1.778, 5.664], [-3.776, 5.342, 5.662], [-7.553, 9.79, 5.665], [-7.553, 6.228, 5.663], [-6.296, 8.899, 5.664], [-2.516, 3.563, 6.917], [0.005, 3.559, 6.922], [-1.254, 4.45, 6.917], [-6.294, 8.012, 6.924], [-5.034, 3.564, 6.92], [-3.775, 4.453, 6.918], [-8.811, 8.012, 6.925], [-6.296, 4.451, 6.923], [-1.253, 0.888, 6.922], [-10.067, 7.118, 6.923], [-7.552, 7.12, 6.92], [-5.036, 7.121, 6.916], [-2.51, 2.669, 8.174], [0.004, 2.666, 8.18], [-1.253, 5.349, 8.173], [-6.293, 5.352, 8.177], [-3.774, 5.348, 8.175], [-2.514, 6.228, 8.177], [-6.292, 8.907, 8.184], [-1.254, 1.783, 8.18], [-7.553, 6.232, 8.182], [-8.808, 8.906, 8.181], [-5.032, 6.23, 8.175], [-7.55, 9.789, 8.185], [-1.255, 4.429, 9.398], [0.002, 3.578, 9.408], [-2.515, 3.578, 9.401], [-3.774, 4.43, 9.396], [-5.036, 3.584, 9.403], [-3.777, 7.995, 9.401], [0.009, 0.023, 9.41], [-6.292, 7.99, 9.408], [1.262, 4.426, 9.407], [-8.804, 7.996, 9.41], [-5.033, 7.142, 9.405], [-7.549, 7.139, 9.413], [-3.77, 5.023, 10.312], [-8.807, 8.592, 10.326], [0.005, 2.984, 10.333], [-2.524, 2.989, 10.322], [-1.258, 5.025, 10.33], [-2.519, 6.549, 10.334], [-6.295, 5.034, 10.323], [-7.543, 6.544, 10.331], [-6.292, 8.594, 10.336], [-1.251, 1.459, 10.331], [-5.036, 6.551, 10.332], [-7.548, 10.1, 10.338], [-6.933, 9.355, 13.051], [-0.217, 4.619, 13.065], [-3.58, 6.975, 13.066], [0.21, 1.644, 13.232], [-6.507, 6.37, 13.23], [-3.145, 4.009, 13.241], [-7.505, 7.098, 14.534], [-8.852, 8.061, 14.54], [-0.784, 2.36, 14.543], [-5.501, 5.68, 14.545], [-4.146, 4.728, 14.547], [-2.137, 3.315, 14.552], [-0.539, 0.584, 14.57], [-7.262, 5.322, 14.571], [-3.898, 2.955, 14.579], [0.964, 2.708, 14.571], [-5.76, 7.446, 14.568], [-2.397, 5.08, 14.58], [0.224, 1.657, 15.786], [-6.5, 6.4, 15.784], [-3.138, 4.031, 15.793], [0.026, 4.936, 16.608], [-6.696, 9.685, 16.608], [-3.336, 7.307, 16.612], [-3.121, 4.056, 17.42], [0.238, 1.683, 17.415], [-6.48, 6.429, 17.412], [-4.122, 4.775, 18.638], [-0.764, 2.402, 18.634], [-7.479, 7.148, 18.632], [-2.371, 5.119, 18.638], [0.986, 2.745, 18.634], [-5.729, 7.491, 18.629], [-3.878, 2.988, 18.643], [-0.521, 0.615, 18.638], [-7.236, 5.361, 18.636], [-2.108, 3.354, 18.641], [-8.822, 8.102, 18.639], [-5.466, 5.727, 18.635], [-3.118, 4.062, 19.859], [0.236, 1.688, 19.855], [-6.476, 6.434, 19.851], [0.023, 4.953, 20.69], [-6.688, 9.698, 20.686], [-3.327, 7.325, 20.695]]}, "structure_relaxed_in_r2scan": {"lattice_angstrom": [[2.518, 3.561, 0.0], [-10.071, 7.121, 0.0], [5.438, -2.954, 37.411]], "species": ["B", "B", "B", "B", "B", "B", "B", "B", "B", "B", "B", "B", "B", "B", "B", "B", "B", "B", "Gd", "Gd", "Gd", "H", "H", "H", "H", "H", "H", "H", "H", "H", "H", "H", "H", "C", "C", "C", "C", "C", "C", "C", "C", "C", "C", "C", "C", "C", "C", "C", "C", "C", "C", "C", "C", "C", "C", "C", "C", "C", "C", "C", "C", "C", "C", "C", "C", "C", "C", "C", "C", "C", "C", "C", "C", "C", "C", "C", "C", "C", "C", "C", "C", "C", "C", "C", "C", "C", "C", "C", "C", "C", "C", "C", "C", "C", "C", "C", "C", "C", "C", "C", "C", "C", "C", "C", "C", "C", "C", "C", "C", "C", "C", "C", "C", "C", "C", "C", "C", "C", "C", "C", "C", "C", "C", "C", "C", "C", "C", "C", "C", "C", "C", "C", "C", "C", "C", "C", "C", "C", "C", "C", "C", "C", "C", "C", "C", "C", "C", "C", "C", "C", "C", "C", "C", "C", "C", "C", "C", "C", "C", "C", "C", "C", "C", "C", "C", "C", "C", "C", "C", "C", "C", "C", "C", "C", "C", "C", "C", "C", "C", "C", "C", "C", "C", "C", "C", "C", "C", "C", "C", "C", "C", "C", "C", "C", "C", "C", "C", "C", "C", "C", "C", "C", "C", "C", "C", "C", "C", "C", "C", "C", "C", "C", "C", "C", "C", "C", "C", "C", "C", "C", "C", "C", "C", "C", "C", "H", "H", "H", "H", "H", "H", "H", "H", "H", "H", "H", "H", "Gd", "Gd", "Gd", "B", "B", "B", "B", "B", "B", "B", "B", "B", "B", "B", "B", "B", "B", "B", "B", "B", "B", "Gd", "Gd", "Gd", "B", "B", "B", "B", "B", "B", "B", "B", "B", "B", "B", "B", "B", "B", "B", "B", "B", "B", "Gd", "Gd", "Gd"], "cartesian_positions_angstrom": [[-1.838, 2.282, -15.885], [-8.55, 7.028, -15.883], [-5.197, 4.653, -15.882], [-1.084, 3.348, -14.652], [-4.442, 5.716, -14.646], [-7.797, 8.095, -14.65], [-0.067, 4.785, -14.641], [-3.426, 7.155, -14.639], [-6.782, 9.534, -14.638], [-4.187, 3.948, -14.624], [-0.829, 1.577, -14.628], [-2.838, 2.996, -14.624], [-9.552, 7.745, -14.627], [-7.543, 6.324, -14.619], [-6.196, 5.368, -14.619], [-5.193, 4.649, -13.299], [-1.834, 2.283, -13.304], [-8.552, 7.036, -13.3], [-2.273, 5.226, -13.051], [1.078, 2.846, -13.054], [-5.633, 7.597, -13.054], [-0.012, 3.242, -10.322], [-1.25, 4.762, -10.328], [-5.028, 6.805, -10.334], [-7.534, 10.364, -10.332], [-1.273, 1.223, -10.326], [-7.563, 6.802, -10.33], [-2.53, 6.818, -10.336], [-6.298, 8.326, -10.332], [-3.794, 4.759, -10.334], [-8.8, 8.313, -10.324], [-2.509, 3.233, -10.335], [-6.274, 4.769, -10.337], [0.001, 2.643, -9.401], [-7.549, 9.771, -9.41], [-5.034, 6.21, -9.41], [-1.263, 1.8, -9.399], [-1.264, 5.366, -9.408], [-6.288, 8.923, -9.409], [-2.527, 6.216, -9.418], [-7.547, 6.212, -9.41], [-3.78, 5.353, -9.413], [-2.519, 2.653, -9.409], [1.264, 1.793, -9.407], [-6.29, 5.356, -9.414], [-0.002, 3.564, -8.18], [-5.035, 7.125, -8.186], [-6.294, 8.008, -8.184], [-1.26, 4.449, -8.182], [-5.037, 3.563, -8.183], [0.001, -0.0, -8.18], [1.26, 4.444, -8.176], [-8.811, 8.005, -8.176], [-2.516, 3.562, -8.18], [-3.776, 4.444, -8.183], [-7.552, 7.122, -8.181], [-3.777, 8.008, -8.185], [-8.811, 8.9, -6.918], [-1.261, 5.343, -6.921], [-5.036, 6.231, -6.924], [0.001, 2.669, -6.92], [-2.518, 2.671, -6.919], [-3.778, 5.34, -6.925], [-6.293, 5.337, -6.922], [-7.551, 9.791, -6.919], [-2.52, 6.233, -6.923], [-6.292, 8.901, -6.921], [-1.26, 1.781, -6.919], [-7.551, 6.23, -6.921], [-5.038, 7.118, -5.664], [-6.294, 8.011, -5.664], [0.001, 3.563, -5.665], [-1.259, 4.452, -5.664], [-3.778, 4.448, -5.668], [-5.037, 3.559, -5.663], [1.262, 4.452, -5.662], [0.004, 0.001, -5.662], [-8.808, 8.011, -5.662], [-3.779, 8.009, -5.664], [-7.551, 7.119, -5.663], [-2.518, 3.56, -5.662], [-7.552, 9.792, -4.405], [-5.034, 6.23, -4.405], [1.26, 1.78, -4.405], [-6.293, 8.901, -4.405], [-6.293, 5.338, -4.406], [-3.777, 5.336, -4.408], [-1.259, 5.342, -4.405], [-2.52, 6.231, -4.405], [-2.516, 2.67, -4.404], [-7.551, 6.23, -4.406], [0.001, 2.673, -4.407], [-1.257, 1.781, -4.403], [-7.553, 7.121, -3.147], [-6.294, 8.011, -3.147], [-2.518, 7.121, -3.147], [-3.777, 4.451, -3.147], [-5.036, 7.121, -3.147], [-3.777, 8.011, -3.147], [-2.518, 3.561, -3.147], [-1.259, 4.451, -3.147], [-7.553, 10.682, -3.147], [-8.812, 8.011, -3.147], [0.0, 3.561, -3.147], [-1.259, 0.89, -3.147], [-6.294, 8.902, -1.888], [-7.553, 6.231, -1.888], [-3.777, 5.341, -1.888], [-2.518, 6.231, -1.888], [-6.294, 5.341, -1.888], [-5.036, 6.231, -1.888], [-1.259, 5.341, -1.888], [-2.518, 2.67, -1.888], [-8.812, 8.902, -1.888], [-7.553, 9.792, -1.888], [-1.259, 1.78, -1.888], [0.0, 2.67, -1.888], [-7.553, 7.121, -0.629], [-6.294, 8.011, -0.629], [-2.518, 7.121, -0.629], [-3.777, 4.451, -0.629], [-5.036, 7.121, -0.629], [-3.777, 8.011, -0.629], [-2.518, 3.561, -0.629], [-1.259, 4.451, -0.629], [-7.553, 10.682, -0.629], [-8.812, 8.011, -0.629], [0.0, 3.561, -0.629], [1.259, 4.451, -0.629], [-6.294, 8.902, 0.629], [-7.553, 6.231, 0.629], [-3.777, 5.341, 0.629], [-2.518, 6.231, 0.629], [-6.294, 5.341, 0.629], [-5.036, 6.231, 0.629], [-1.259, 5.341, 0.629], [-2.518, 2.67, 0.629], [-8.812, 8.902, 0.629], [-7.553, 9.792, 0.629], [-1.259, 1.78, 0.629], [0.0, 2.67, 0.629], [-7.553, 7.121, 1.888], [-6.294, 8.011, 1.888], [-2.518, 7.121, 1.888], [-3.777, 4.451, 1.888], [-5.036, 7.121, 1.888], [-3.777, 8.011, 1.888], [-2.518, 3.561, 1.888], [-1.259, 4.451, 1.888], [-7.553, 10.682, 1.888], [-8.812, 8.011, 1.888], [0.0, 3.561, 1.888], [1.259, 4.451, 1.888], [-6.294, 8.902, 3.147], [-7.553, 6.231, 3.147], [-3.777, 5.341, 3.147], [-2.518, 6.231, 3.147], [-6.294, 5.341, 3.147], [-5.036, 6.231, 3.147], [-1.259, 5.341, 3.147], [-2.518, 2.67, 3.147], [-8.812, 8.902, 3.147], [-7.553, 9.792, 3.147], [-1.259, 1.78, 3.147], [0.0, 2.67, 3.147], [0.0, 3.559, 4.407], [-5.035, 7.122, 4.404], [1.258, 4.451, 4.405], [-2.518, 3.56, 4.404], [-8.813, 8.012, 4.407], [-1.259, 4.45, 4.404], [-5.035, 3.561, 4.406], [-0.001, -0.0, 4.405], [-3.777, 8.013, 4.407], [-3.776, 4.452, 4.404], [-7.554, 7.122, 4.405], [-6.294, 8.012, 4.406], [-0.001, 2.669, 5.665], [-2.52, 2.671, 5.662], [-8.812, 8.903, 5.664], [-1.262, 5.341, 5.661], [-2.52, 6.233, 5.664], [-5.035, 6.233, 5.661], [-6.293, 5.342, 5.665], [-1.261, 1.78, 5.663], [-3.777, 5.34, 5.663], [-7.552, 9.792, 5.664], [-7.552, 6.232, 5.663], [-6.293, 8.902, 5.665], [-2.519, 3.559, 6.92], [-0.001, 3.559, 6.922], [-1.26, 4.45, 6.918], [-6.295, 8.01, 6.922], [-5.037, 3.562, 6.922], [-3.777, 4.451, 6.92], [-8.811, 8.013, 6.921], [-6.297, 4.451, 6.92], [-1.259, 0.889, 6.921], [-10.069, 7.122, 6.921], [-7.554, 7.119, 6.923], [-5.036, 7.119, 6.921], [-2.519, 2.667, 8.182], [0.001, 2.667, 8.181], [-1.26, 5.343, 8.18], [-6.296, 5.342, 8.181], [-3.778, 5.344, 8.18], [-2.518, 6.227, 8.182], [-6.292, 8.905, 8.184], [-1.26, 1.784, 8.179], [-7.553, 6.228, 8.184], [-8.812, 8.904, 8.181], [-5.038, 6.227, 8.182], [-7.553, 9.786, 8.183], [-1.263, 4.433, 9.41], [-0.001, 3.582, 9.411], [-2.523, 3.581, 9.405], [-3.775, 4.435, 9.407], [-5.035, 3.584, 9.407], [-3.78, 7.994, 9.416], [0.003, 0.025, 9.403], [-6.296, 7.989, 9.407], [1.26, 4.434, 9.408], [-8.809, 7.996, 9.41], [-5.036, 7.138, 9.412], [-7.555, 7.139, 9.411], [-3.767, 5.013, 10.334], [-8.824, 8.583, 10.331], [0.006, 2.98, 10.327], [-2.534, 3.005, 10.333], [-1.279, 5.036, 10.33], [-2.504, 6.539, 10.326], [-6.305, 5.04, 10.331], [-7.538, 6.551, 10.332], [-6.289, 8.585, 10.33], [-1.241, 1.469, 10.328], [-5.054, 6.542, 10.332], [-7.561, 10.112, 10.327], [-6.928, 9.36, 12.982], [-0.219, 4.608, 12.973], [-3.568, 6.994, 12.978], [0.229, 1.684, 13.227], [-6.485, 6.421, 13.227], [-3.127, 4.054, 13.23], [-7.489, 7.137, 14.547], [-8.836, 8.093, 14.547], [-0.774, 2.392, 14.551], [-5.479, 5.718, 14.55], [-4.13, 4.766, 14.55], [-2.122, 3.346, 14.551], [-0.522, 0.621, 14.567], [-7.236, 5.365, 14.568], [-3.877, 2.993, 14.568], [0.98, 2.743, 14.575], [-5.734, 7.486, 14.573], [-2.376, 5.116, 14.575], [0.228, 1.678, 15.808], [-6.488, 6.424, 15.808], [-3.129, 4.052, 15.809], [-0.076, 4.813, 16.506], [-6.793, 9.555, 16.507], [-3.43, 7.183, 16.508], [-3.118, 4.068, 17.442], [0.239, 1.693, 17.441], [-6.476, 6.441, 17.44], [-4.125, 4.778, 18.668], [-0.768, 2.404, 18.668], [-7.482, 7.152, 18.667], [-2.369, 5.127, 18.665], [0.988, 2.753, 18.665], [-5.726, 7.501, 18.664], [-3.868, 3.007, 18.67], [-0.511, 0.633, 18.67], [-7.225, 5.38, 18.668], [-2.112, 3.355, 18.668], [-8.826, 8.103, 18.668], [-5.469, 5.729, 18.667], [-3.113, 4.072, 19.894], [0.242, 1.699, 19.895], [-6.472, 6.448, 19.893], [-0.071, 4.82, 20.84], [-6.775, 9.567, 20.841], [-3.426, 7.198, 20.838]]}}, {"contact_face": "(110)", "contact_strains_percent": [6.5, 6.5], "area_angstrom2": 26.9, "formula": "C96H12B32Gd6", "electron_barrier_eV": 4.64, "hole_barrier_eV": 0.66, "interface_energy_J_per_m2": 0.74, "k_mesh": [6, 4, 1], "largest_force_eV_per_angstrom": 0.243, "relaxation_settled": true, "thickest_mixed_layer_angstrom": 0.0, "contact_atoms": 38, "contact_atoms_over_3.6_angstrom_from_the_semiconductors": 33, "structure_from_the_learned_potential": {"lattice_angstrom": [[2.518, 3.561, 0.0], [-5.035, 3.561, 0.0], [-3.383, 0.089, 38.948]], "species": ["Gd", "B", "B", "B", "B", "B", "B", "Gd", "B", "B", "H", "H", "H", "H", "H", "H", "C", "C", "C", "C", "C", "C", "C", "C", "C", "C", "C", "C", "C", "C", "C", "C", "C", "C", "C", "C", "C", "C", "C", "C", "C", "C", "C", "C", "C", "C", "C", "C", "C", "C", "C", "C", "C", "C", "C", "C", "C", "C", "C", "C", "C", "C", "C", "C", "C", "C", "C", "C", "C", "C", "C", "C", "C", "C", "C", "C", "C", "C", "C", "C", "C", "C", "C", "C", "C", "C", "C", "C", "C", "C", "C", "C", "C", "C", "C", "C", "C", "C", "C", "C", "C", "C", "C", "C", "C", "C", "C", "C", "C", "C", "C", "C", "H", "H", "H", "H", "H", "H", "B", "B", "Gd", "B", "B", "B", "B", "B", "B", "Gd", "B", "B", "B", "B", "B", "B", "Gd", "B", "B", "B", "B", "B", "B", "Gd", "B", "B", "B", "B"], "cartesian_positions_angstrom": [[0.768, 3.611, -15.522], [-1.628, 6.383, -15.389], [-2.65, 4.941, -15.39], [-2.749, 3.425, -14.439], [-4.182, 4.438, -14.48], [-0.268, 1.669, -13.487], [-1.724, 2.699, -13.279], [-1.708, 5.361, -12.979], [0.747, 4.586, -13.025], [-0.163, 3.3, -13.023], [-2.51, 3.246, -10.333], [-3.785, 4.774, -10.331], [-1.262, 1.214, -10.337], [-2.535, 6.833, -10.324], [-1.244, 4.756, -10.324], [0.004, 3.245, -10.331], [-2.523, 6.22, -9.409], [-1.261, 1.802, -9.416], [1.256, 1.804, -9.407], [-1.261, 5.373, -9.407], [-0.002, 2.658, -9.412], [-2.517, 2.659, -9.408], [-0.002, 0.008, -8.177], [-3.776, 4.45, -8.179], [1.258, 4.454, -8.184], [0.0, 3.568, -8.183], [-2.517, 3.567, -8.177], [-1.259, 4.453, -8.182], [-2.517, 6.233, -6.918], [1.259, 1.782, -6.92], [0.001, 2.675, -6.924], [-2.514, 2.675, -6.918], [-1.257, 1.782, -6.922], [-1.255, 5.345, -6.92], [-0.0, 0.006, -5.661], [-3.776, 4.453, -5.662], [1.256, 4.451, -5.665], [-0.0, 3.56, -5.662], [-2.517, 3.564, -5.66], [-1.257, 4.452, -5.662], [-2.513, 6.233, -4.406], [1.261, 1.783, -4.403], [-2.514, 2.67, -4.404], [-1.257, 1.777, -4.404], [-0.0, 2.671, -4.404], [-1.256, 5.341, -4.402], [-2.518, 3.561, -3.147], [-1.259, 4.451, -3.147], [-2.518, 7.121, -3.147], [-3.777, 4.451, -3.147], [0.0, 3.561, -3.147], [-1.259, 0.89, -3.147], [-1.259, 5.341, -1.888], [-2.518, 2.67, -1.888], [-3.777, 5.341, -1.888], [-2.518, 6.231, -1.888], [-1.259, 1.78, -1.888], [0.0, 2.67, -1.888], [-2.518, 3.561, -0.629], [-1.259, 4.451, -0.629], [-2.518, 7.121, -0.629], [-3.777, 4.451, -0.629], [0.0, 3.561, -0.629], [1.259, 4.451, -0.629], [-1.259, 5.341, 0.629], [-2.518, 2.67, 0.629], [-3.777, 5.341, 0.629], [-2.518, 6.231, 0.629], [-1.259, 1.78, 0.629], [0.0, 2.67, 0.629], [-2.518, 3.561, 1.888], [-1.259, 4.451, 1.888], [-2.518, 7.121, 1.888], [-3.777, 4.451, 1.888], [0.0, 3.561, 1.888], [1.259, 4.451, 1.888], [-1.259, 5.341, 3.147], [-2.518, 2.67, 3.147], [-3.777, 5.341, 3.147], [-2.518, 6.231, 3.147], [-1.259, 1.78, 3.147], [0.0, 2.67, 3.147], [0.005, 3.562, 4.404], [0.005, 0.0, 4.403], [-1.254, 4.451, 4.403], [1.265, 4.452, 4.405], [-3.772, 4.451, 4.403], [-2.513, 3.561, 4.405], [0.001, 2.672, 5.661], [-2.516, 6.232, 5.661], [1.259, 1.783, 5.66], [-1.258, 1.784, 5.662], [-1.259, 5.34, 5.662], [-2.52, 2.67, 5.664], [0.001, 3.563, 6.918], [1.262, 4.452, 6.917], [2.52, 3.56, 6.921], [-3.776, 4.452, 6.919], [-1.258, 4.453, 6.921], [-2.517, 3.564, 6.92], [0.002, 2.668, 8.174], [-1.257, 1.785, 8.173], [-2.52, 6.23, 8.181], [-1.26, 5.347, 8.18], [1.26, 1.784, 8.179], [-2.516, 2.666, 8.176], [1.256, 4.437, 9.401], [-2.524, 3.581, 9.405], [-1.261, 4.428, 9.404], [-0.003, 0.022, 9.409], [-0.0, 3.58, 9.402], [-3.781, 4.435, 9.411], [-3.796, 5.045, 10.326], [-2.512, 2.959, 10.322], [-1.255, 1.456, 10.326], [-1.251, 5.023, 10.326], [-2.536, 6.555, 10.331], [-0.001, 2.993, 10.322], [-0.106, 2.892, 12.993], [-1.016, 1.603, 12.993], [-2.561, 3.669, 12.955], [-0.065, 4.568, 13.249], [1.397, 3.532, 13.45], [-2.52, 6.304, 14.452], [-1.088, 5.293, 14.416], [-3.509, 3.248, 15.361], [-2.485, 4.691, 15.364], [-0.083, 1.924, 15.5], [-0.987, 5.223, 16.156], [-2.451, 6.256, 16.239], [0.08, 4.469, 17.183], [1.521, 3.452, 17.282], [-0.989, 1.474, 18.123], [0.031, 2.913, 18.125], [-2.6, 3.71, 18.06], [1.453, 3.499, 19.006], [0.014, 4.516, 18.927], [-2.504, 6.294, 19.994], [-1.067, 5.279, 19.916], [-3.509, 3.252, 20.798], [-2.489, 4.69, 20.798], [-0.084, 1.926, 20.873], [-0.999, 5.228, 21.639], [-2.441, 6.247, 21.739], [0.064, 4.473, 22.681], [1.525, 3.441, 22.767]]}, "structure_relaxed_in_r2scan": {"lattice_angstrom": [[2.518, 3.561, 0.0], [-5.035, 3.561, 0.0], [-3.374, 0.054, 39.06]], "species": ["Gd", "B", "B", "B", "B", "B", "B", "Gd", "B", "B", "H", "H", "H", "H", "H", "H", "C", "C", "C", "C", "C", "C", "C", "C", "C", "C", "C", "C", "C", "C", "C", "C", "C", "C", "C", "C", "C", "C", "C", "C", "C", "C", "C", "C", "C", "C", "C", "C", "C", "C", "C", "C", "C", "C", "C", "C", "C", "C", "C", "C", "C", "C", "C", "C", "C", "C", "C", "C", "C", "C", "C", "C", "C", "C", "C", "C", "C", "C", "C", "C", "C", "C", "C", "C", "C", "C", "C", "C", "C", "C", "C", "C", "C", "C", "C", "C", "C", "C", "C", "C", "C", "C", "C", "C", "C", "C", "C", "C", "C", "C", "C", "C", "H", "H", "H", "H", "H", "H", "B", "B", "Gd", "B", "B", "B", "B", "B", "B", "Gd", "B", "B", "B", "B", "B", "B", "Gd", "B", "B", "B", "B", "B", "B", "Gd", "B", "B", "B", "B"], "cartesian_positions_angstrom": [[0.716, 3.709, -15.45], [-1.634, 6.465, -15.394], [-2.666, 5.007, -15.394], [-2.729, 3.476, -14.465], [-4.201, 4.516, -14.511], [-0.222, 1.703, -13.419], [-1.707, 2.753, -13.261], [-1.759, 5.458, -12.928], [0.758, 4.661, -12.92], [-0.166, 3.353, -12.92], [-2.502, 3.24, -10.331], [-3.791, 4.767, -10.336], [-1.26, 1.208, -10.33], [-2.534, 6.826, -10.327], [-1.235, 4.744, -10.322], [0.007, 3.231, -10.332], [-2.516, 6.211, -9.416], [-1.26, 1.793, -9.409], [1.26, 1.799, -9.415], [-1.254, 5.362, -9.411], [-0.0, 2.647, -9.411], [-2.513, 2.654, -9.407], [0.001, 0.003, -8.182], [-3.774, 4.446, -8.187], [1.258, 4.445, -8.178], [0.003, 3.558, -8.181], [-2.515, 3.565, -8.178], [-1.254, 4.445, -8.182], [-2.519, 6.226, -6.923], [1.258, 1.775, -6.922], [0.001, 2.669, -6.918], [-2.514, 2.67, -6.92], [-1.257, 1.777, -6.917], [-1.255, 5.341, -6.924], [-0.002, -0.006, -5.662], [-3.779, 4.445, -5.665], [1.261, 4.451, -5.658], [-0.0, 3.565, -5.665], [-2.517, 3.56, -5.664], [-1.261, 4.454, -5.664], [-2.517, 6.226, -4.403], [1.257, 1.779, -4.409], [-2.515, 2.67, -4.406], [-1.254, 1.784, -4.402], [0.003, 2.675, -4.407], [-1.256, 5.341, -4.404], [-2.518, 3.561, -3.147], [-1.259, 4.451, -3.147], [-2.518, 7.121, -3.147], [-3.777, 4.451, -3.147], [0.0, 3.561, -3.147], [-1.259, 0.89, -3.147], [-1.259, 5.341, -1.888], [-2.518, 2.67, -1.888], [-3.777, 5.341, -1.888], [-2.518, 6.231, -1.888], [-1.259, 1.78, -1.888], [0.0, 2.67, -1.888], [-2.518, 3.561, -0.629], [-1.259, 4.451, -0.629], [-2.518, 7.121, -0.629], [-3.777, 4.451, -0.629], [0.0, 3.561, -0.629], [1.259, 4.451, -0.629], [-1.259, 5.341, 0.629], [-2.518, 2.67, 0.629], [-3.777, 5.341, 0.629], [-2.518, 6.231, 0.629], [-1.259, 1.78, 0.629], [0.0, 2.67, 0.629], [-2.518, 3.561, 1.888], [-1.259, 4.451, 1.888], [-2.518, 7.121, 1.888], [-3.777, 4.451, 1.888], [0.0, 3.561, 1.888], [1.259, 4.451, 1.888], [-1.259, 5.341, 3.147], [-2.518, 2.67, 3.147], [-3.777, 5.341, 3.147], [-2.518, 6.231, 3.147], [-1.259, 1.78, 3.147], [0.0, 2.67, 3.147], [0.005, 3.555, 4.409], [0.009, -0.001, 4.407], [-1.253, 4.449, 4.405], [1.264, 4.45, 4.408], [-3.77, 4.456, 4.409], [-2.514, 3.558, 4.41], [0.003, 2.669, 5.67], [-2.514, 6.234, 5.669], [1.264, 1.78, 5.671], [-1.256, 1.777, 5.67], [-1.26, 5.336, 5.667], [-2.518, 2.666, 5.67], [0.006, 3.559, 6.926], [1.265, 4.448, 6.927], [2.522, 3.556, 6.931], [-3.774, 4.448, 6.928], [-1.254, 4.447, 6.927], [-2.514, 3.56, 6.928], [0.008, 2.662, 8.182], [-1.252, 1.785, 8.182], [-2.511, 6.221, 8.19], [-1.253, 5.34, 8.187], [1.266, 1.78, 8.188], [-2.513, 2.661, 8.184], [1.263, 4.433, 9.408], [-2.514, 3.576, 9.413], [-1.252, 4.422, 9.412], [-0.0, 0.016, 9.413], [0.008, 3.575, 9.409], [-3.776, 4.426, 9.418], [-3.797, 5.037, 10.33], [-2.5, 2.949, 10.321], [-1.252, 1.455, 10.33], [-1.237, 5.02, 10.331], [-2.531, 6.548, 10.334], [0.005, 2.989, 10.329], [-0.1, 2.938, 12.906], [-1.025, 1.63, 12.906], [-2.619, 3.739, 12.912], [-0.048, 4.59, 13.247], [1.438, 3.54, 13.403], [-2.54, 6.352, 14.495], [-1.069, 5.312, 14.449], [-3.523, 3.283, 15.379], [-2.492, 4.742, 15.379], [-0.142, 1.988, 15.437], [-0.992, 5.257, 16.199], [-2.454, 6.291, 16.268], [0.075, 4.502, 17.227], [1.529, 3.474, 17.308], [-0.988, 1.502, 18.142], [0.031, 2.944, 18.142], [-2.906, 3.936, 18.145], [1.478, 3.509, 19.046], [0.03, 4.533, 18.981], [-2.488, 6.312, 20.062], [-1.04, 5.288, 19.998], [-3.506, 3.28, 20.902], [-2.487, 4.722, 20.902], [-0.387, 2.16, 20.898], [-0.989, 5.252, 21.736], [-2.443, 6.28, 21.817], [0.065, 4.508, 22.776], [1.526, 3.474, 22.845]]}}], "notes_on_the_results": {"notes": ["the search could add or remove atoms at the chemical potentials given, as if from a reservoir, and the interface energy includes what that gained; had the two crystals been their only source, with pure elements left over, the same cells would give 1.29 J/m², or less if those elements reacted in turn"]}, "run_times": ["structure search with the learned potential PET-MAD, 2 runs (146 to 282 atoms): 922 to 2,743 s each on 16 vCPUs (AMD EPYC).", "r²SCAN relaxation in our DFT code, 2 runs (146 to 282 atoms): 323 to 1,451 s each on 16 vCPUs (AMD EPYC, Intel Xeon).", "r²SCAN single point in our DFT code, 2 runs (146 to 282 atoms): 171 to 621 s each on 16 vCPUs (AMD EPYC, Intel Xeon)."]}